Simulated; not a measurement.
{"formula": "NbOCl3", "space_group": "P-42_1m", "property": "band gap under pressure", "method": {"name": "r²SCAN+rVV10, from cells of slightly less and more volume with the shape and atoms relaxed, at 0 K", "program": "dft", "known_error": "In our tests of r²SCAN on nine mostly stiff crystals without moments, the gap's dE/d ln V was on average 1.0 eV from the measured one and its dE/dP 7 meV per GPa, though a soft crystal's error per GPa can be many times that."}, "notes": ["Its molecules, chains or layers are only weakly bound to one another, so the modulus, and any slope per GPa, is rough.", "The remaining notes are on the crystal's structure and ground state.", "The gap of a halide in r²SCAN+rVV10 is typically 25 to 35% too narrow, by our tests."], "caution": "Some of these results are doubtful; see the notes after them.", "structure": {"cell": {"a": 10.84, "c": 3.879}, "sites": [["Nb", "4e", 0.1276, 0.6276, 0.2025], ["O", "4e", 0.1154, 0.6154, 0.746], ["Cl", "4e", 0.3939, 0.8939, 0.7393], ["Cl", "8f", 0.107, 0.8363, 0.2532]], "relaxed_in": "r²SCAN+rVV10", "starting_structure": "a measured one from the Crystallography Open Database"}, "values": {"gap_slope_with_pressure_meV_per_GPa": -65.5, "gap_slope_with_log_volume_eV": 0.98, "least_direct_gap_slope_with_log_volume_eV": 1.01, "hydrostatic_bulk_modulus_GPa": 15.0}, "ground_state": {"method": "r²SCAN+rVV10", "program": "dft", "energy_above_hull_meV_per_atom": 0, "band_gap_eV": 3.16, "magnetic_order": "none"}, "notes_on_the_results": {"notes": ["With 2% less and more volume (steps of 0.02 in ln V), and the shape and atoms relaxed, the pressure changes by +0.33 and −0.27 GPa, which is a bulk modulus of 15.0 GPa. Each 1% of volume changes a by 0.46% and c by 0.08%.", "The r²SCAN+rVV10 gap changes by −20 meV when squeezed and by +19 meV when stretched, so dE/d ln V is 0.98 eV and dE/dP is −65.5 meV per GPa.", "The least direct gap changes by −21 meV when squeezed and by +19 meV when stretched, so its dE/d ln V is 1.01 eV and its dE/dP is −67.5 meV per GPa.", "A slope of under 1 eV in the volume is within the method's error, so even its sign is unsure."]}, "run_times": {"this_property": ["r²SCAN+rVV10 relaxation in a fixed cell, 5 runs (20 atoms, 80 k-points): from 16 s (1 step) to 48 s (7 steps) on 16 vCPUs (AMD EPYC), summing to 2.2 min.", "r²SCAN+rVV10 single point with band energies, 3 runs (20 atoms, 24 k-points, bands at 23 k-points): 9 to 11 s each on 16 vCPUs (AMD EPYC), summing to 30 s.", "Together these used 43 vCPU-minutes."]}}